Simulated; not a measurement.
{"film": "Rh", "face": "Rh(100)", "precursor": "Rh(MeCp)(chd)", "co_reactants": ["O2", "H2"], "abbreviations": {"MeCpH": "1-methylcyclopentadiene, C6H8", "MeCp": "methylcyclopentadienyl, C6H7", "chd": "1,3-cyclohexadiene, C6H8", "C6H6": "benzene, C6H6"}, "about": "A calculated cycle of thermal atomic layer deposition (ALD), in growth on one face of the film itself, so it says nothing of nucleation on another material. Its values are calculated, and use a measurement only where they say so. The precursor and the process may never have been tried, and volatility wasn't calculated. * marks an adsorbed species, (g) a gas and (s) a solid. Formulas show which atoms are joined, and no multiple bonds.", "caveat": "In rev-vdW-DF2's tests of this slab with Cl, CO and an adatom, a finer k-mesh than the energies' moved an energy of adsorption by up to 0.01 eV (0.6%), a wider cell (where the site was the same) by 0.007 eV (0.4%), and more held layers by 0.02 eV (1.1%), where the percentages are of those energies' mean size.", "series": ["Thermal ALD on Rh(100) with O2 and then H2, in which the metal's precursor changes", "Thermal ALD on Rh(100) from Rh(MeCp)(chd), in which the co-reactant changes", "Thermal ALD from Rh(MeCp)(chd) and O2 and then H2, in which the film or its face changes"], "conditions": "Rh(MeCp)(chd) at 10 Pa for 2 s, then O2 at 100 Pa for 10 s, then H2 at 100 Pa for 10 s, each followed by 5 s in vacuum.", "method": {"slab": "The slab was cut from the crystal at rev-vdW-DF2's lattice (a = 3.811 Å), and is 7.6 Å thick, with its lowest 60% of atoms held. In rev-vdW-DF2 its surface energy is 14% above that of the lowest face that was tried, (111).", "dft": "Plane-wave PAW DFT in our DFT code. Each adsorbed fragment and each step was calculated alone on a slab about 11 to 14 Å wide. Learned potentials proposed poses and paths, and rev-vdW-DF2 gave the structures and the adsorbates' harmonic vibrations. r²SCAN+rVV10, optB88-vdW and RPBE are single points on those. optB88-vdW is close kin to rev-vdW-DF2, so their agreement shows little. RPBE has no dispersion, and can leave a molecule unbound on those structures, which acts as a false barrier to its landing, so its kinetics means little for bulky precursors.", "network": "The steps were listed by rule: the loss of each ligand, the scissions of small fragments, chosen transfers of H and of ligands, and the ways to volatile products. A step outside that list may be faster. A metal complex or silane that any of our cycles doses is taken only in the pose in which it lands, even where a step makes it on the face. Some have a form that is lower by 0.2 to about 2 eV, so such a step can be far too slow. A larger ligand breaks down only by the one or two routes that a rough search with the learned potential PET-MAD found easiest, and takes H in one order. That choice matters: for one Ru precursor, adding other cycles' carbon fragments cut the growth 7 to 600 times, and the precursor's own deposition thousands of times.", "rates": "Harmonic transition-state theory, on the adsorbates' own modes less a saddle's lowest, with those under 50 cm⁻¹ raised to that, and ideal gases with their full entropy. There's no tunnelling, and equivalent paths count once. Diffusion and a molecule's landing in its adsorbed state are assumed to have no barrier. An atom joins or leaves a solid, with no barrier, as a bare adatom. On a flat face a lone one usually lies well above the solid, so the last ligand may leave more easily at a real step or island. A metal atom can also do so with one of the face's O, as at a kink, and in a further run with one halogen. Either can give etching, which may or may not be real. Where DFT's layers of a compound film's own elements, or of Al or Zn, gather into islands, atoms also pass straight between those and the solids, which can speed etching as well as growth, though a step's values are a lone adatom's. Other atoms first have to leave theirs.", "simulation": "Our own mean-field rate equations, with 15 sites a nm² and nothing fitted to measurements, ran from the clean face for up to 100 cycles. Residues can go on building up for thousands, so even a growth that isn't marked as still changing may later fall, or stop. By-products never return, one with a metal, Si or B but no C or H leaves no faster than its vapour pressure in that functional allows (where it isn't also a reactant, and the calculated solids and 100 Pa of O2 can make it up; RPBE's is often many powers of ten above the others', and can give false etching), and the face keeps its structure. In a cycle, residues stay on top and block the face, and a solid that their chemical potentials favour is only noted. The precursor was also run by itself, on the steps that all its cycles on this face share, and once more with its metal's carbides, nitrides, oxides and phosphides free to grow and one atomic layer of the film within reach. Any carbon of its own can also become graphite, with no barrier, in a third such run, and in no other. In those three its own O, and its N except on a nitride, are crowded as its other fragments are. No other solid has a surface of its own, so the model can miss the growth of an oxide that ends a real window. The cycles ended sooner only where they repeated exactly, or were very slow to integrate. Any others are marked as still changing if their deposit varied by over 5% plus 0.005 atoms a nm² in the last 30, unless they swing. A swing's mean can depend on the time steps. Bare foreign adatoms that are under 1e-20 a site name no solid, unless the face also holds islands of them, or bare carbon chains.", "crowding": "A fragment's binding weakens as in DFT's layers of it, or of one with the same two or more atoms other than H, and steeply beyond the densest, which a small cell can make too sharp for a large ligand. Any other, and NH3, is raised by the layer's spreading pressure times its van der Waals footprint, and if it's volatile by at most its binding. Any attraction in DFT's layers is left out, unless single atoms gather into islands. A gas with a calculated vapour pressure counts as volatile above 1e-4 Pa, a sharp switch that can itself start or stop the growth. Only this cycle's own layers lend their curves, so another cycle on this face may crowd the same fragment differently. A molecule that may lie on top of the layer takes almost no room, so one that evaporates slowly can pile up past a layer. A metal complex's saddle is raised as its reactants are, and any other by the mean of its two sides. There are no hydrogen bonds between unlike species, so NH3 and H2O are hindered too much. In 5678 of our rev-vdW-DF2 calculations of a fragment or a saddle in a layer of another, made after this rule was chosen, the mean rise was 0.52 eV, and 0.80 eV by this rule, whose mean error was 0.50 eV (77% of the rises' mean size). 40% of those layers were of O, CO, Cl or F, and 75% on pure metals. A full layer can jam, since a step's products need their whole size in it, which can give a false lack of growth. Growth can be very sensitive to those sizes: making one residue 7% smaller cut one cycle's a hundredfold, and giving fragments that differ only in H their own sizes, in place of one, moved some onsets by over 200 K, in several functionals alike. The model also assumes that H crowds only H, that bare metal atoms crowd only each other, that a co-reactant's own O, N, halogen, Si, B, Al or Zn species crowd only each other (but for O beside a halide or oxide precursor), and that all the rest crowd each other. In DFT's layers those groups do crowd each other. The assumption stands in for a real layer's defects and for reactions on top of it, so the groups' amounts can add up to more than a real face holds. One further run has a single group. Where a layer was calculated in two cells, and its lone fragment binds more strongly in the wider one than in the narrower, that gain is left out, as is any smaller repulsion."}, "checks_against_measurements": ["This model missed our pass mark against published processes (70% of each outcome right, and temperatures within 50 K, better than guessing their median and 75% in order). So did an earlier version, whose cases guided its changes. It ran at its own doses, on flat faces, and is fitted to no case, but wasn't built blind to any. Growth counted, self-limited or not, at any temperature that the paper tried, unless one foreign solid stayed favoured. The figures are rev-vdW-DF2's. Its new cases are too few for a pass. Of 6 processes that grew the metal, it grew it in 3, but all of those are just old cases with one more dose. In 6 that grew an oxide or a nitride, it grew no metal, but nothing else either. For 7 precursors, its temperatures of decomposition were a mean 219 K from the published ones (42% of the absolute temperature; +162 K with its sign), or 120 K (23%; +40 K) if their carbon can become graphite, against 85 K for guessing their median. Many of the published ones are only upper bounds, and one is disputed. On the old cases, which are no test of the changes, it grew the metal in 19 of the 24 that did (RPBE in 4, and rev-vdW-DF2 in 2 if every adsorbate crowds every other), and wrongly in 3 of the 11 that didn't. It was off by 78 K (16%; +58 K) in 18 lowest reported temperatures of growth, against 47 K for guessing, and by 267 K (50%; +255 K) in 8 of decomposition, or 126 K (24%; +37 K) with graphite, against 86 K. Temperatures outside 50 to 650 °C count as those ends, and without graphite 9 of the 15 precursors didn't decompose below 650 °C. Most of the processes that grew the metal burn the ligands of Ru, Rh or Ir, and none confirms the model's growth from a chloride, or of a silicide or an aluminide.", "The model also missed our pass mark on published processes for Co, Cu, Ni, Pt, W and four nitrides, with no silicide or aluminide among them. They were listed beforehand, but the model was then changed after runs on closely related cycles, and a few weren't calculated. In rev-vdW-DF2 it grew the metal in 13 of 15 that did (7 if every adsorbate crowds every other, and 4 in RPBE), though two of those were only a Cu precursor's own decomposition. The count stayed at 13 until more of nitrogen's steps were added, which made it 14, but that came after these results had been seen, so the gain is no test. It grew the metal in just 2 of 12 more that had been set aside as poorer tests. It grew a conducting nitride in 2 of 10 that did, and only from 450 °C. Of 28 that gave an oxide, another nitride or nothing, it wrongly grew the conductor in 11 (4 with that crowding), and nothing in 14. With O₂ or O₃ as the only co-reactant, all 12 processes of Co, Cu, Ni and W really gave oxides, but it gave the metal in 7. It was off by a mean 122 K (23% of the absolute temperature; +89 K with its sign) in 11 lowest reported temperatures of growth, most of all on the nitrides, against 79 K for guessing their median. In 11 temperatures of decomposition, many only bounds and none on Cu or Ni, it was off by 264 K (51%; +264 K), or 135 K (26%; +84 K) with graphite, against 66 K. Those figures count as 650 °C the 2 that didn't grow below that, and the 7 that didn't decompose (1 with graphite).", "Against the tabulated enthalpies of 26 whole reactions of 12 precursors (halides, carbonyls and RuO₄), for each molecule of precursor, the mean absolute error was 1.57 eV (47% of the mean size) in rev-vdW-DF2, 1.59 (47%) in r²SCAN+rVV10, 1.94 (57%) in optB88-vdW and 1.76 (52%) in RPBE. Every one was too far uphill in every method, so the methods' spread doesn't show this error. VASP repeated three of them in all but RPBE, and was a further 0.05 to 0.36 eV uphill (2% to 13% of the error). In rev-vdW-DF2, 93 differences between them of over 0.3 eV (5.1 on average) were 15% off, and 95% had the right sign. So rev-vdW-DF2 missed our pass mark (0.5 eV and 15%). For 3 that burn two precursors' ligands, the mean absolute error was 5.53 eV (8.9% of the mean size) in rev-vdW-DF2, 4.46 (7.1%) in r²SCAN+rVV10, 5.67 (9.1%) in optB88-vdW and 4.88 (7.8%) in RPBE. So rev-vdW-DF2 missed our pass mark (the same).", "Against 15 barriers of small molecules on Ru, Rh, Ir and NiAl, derived from measurements (three are those of functionals that match molecular beams, one of them RPBE), the mean absolute error was 0.41 eV (46% of the mean size) in rev-vdW-DF2, 0.50 (55%) in r²SCAN+rVV10, 0.35 (39%) in optB88-vdW and 0.16 (18%) in RPBE. On average rev-vdW-DF2 put the 7 from the gas 0.56 eV (77%) too low, the 5 splittings on the surface 0.29 eV (31%) too low and the 3 recombinations 0.28 eV (22%) too high. In rev-vdW-DF2, 29 differences between them of over 0.2 eV (0.87 on average) were 58% off, and 86% had the right sign. So rev-vdW-DF2 missed our pass mark (0.2 eV and 25%, with differences under 50% off and 85% right in sign). RPBE met it. Trends between faces are barely tested. No measured case had a halogen, a precursor or a large ligand, or was on Mo or a silicide.", "Against 9 binding energies of H, O and small molecules on Ru, Rh and Ir, derived from measurements, the mean absolute error was 0.33 eV (29% of the mean size) in rev-vdW-DF2, 0.49 (43%) in r²SCAN+rVV10, 0.33 (29%) in optB88-vdW and 0.29 (25%) in RPBE. In rev-vdW-DF2, all of them were too strong. RPBE's error is mostly that of NH₃ and two alkanes, which it binds too weakly or not at all. In rev-vdW-DF2, 7 differences between them of over 0.2 eV (0.61 on average) were 25% off, and 100% had the right sign. So rev-vdW-DF2 missed our pass mark (0.2 eV and 25%, with differences under 50% off and 85% right in sign). Trends between faces are barely tested. No measured case had a halogen, a precursor or a large ligand, or was on Mo or a compound."], "this_network": {"fragments": 135, "steps": {"with a saddle": 227, "with no saddle on their lowest proposed path": 1, "with an estimated top": 5}, "layers": 12}, "how_steps_are_given": "Each functional's list is the reaction energy and the barrier (electronic, in eV), and log10 of the rate constant per second at 200, 300 and 400 °C. All are for the bare face, and count from reactants that lie apart, so crowding changes them. A rate is the constant times each reactant's coverage, and a landing's is for one site at its dose's pressure. The bonds and the prefactor are rev-vdW-DF2's, and the prefactor goes with the electronic barrier at 300 °C. The lists of fastest steps rank only scissions, chosen transfers and desorption, and not additions or most other reverse steps, which may be faster.", "cycle": {"simulation": "rev-vdW-DF2's at 275 °C", "outcome": "self-limited growth", "its last cycle's balance for each Rh atom, to two figures, without traces but with side reactions, which an endless supply of gas can make huge": "Rh(MeCp)(chd)(g) + 0.1 H2(g) + 8.3 O2(g) → Rh(s) + C6H6(g) + 6 CO2(g) + 4.6 H2O(g)", "route": "One closed route along that cycle's net flows, for one unit of Rh. Others run beside it, so its net reaction needn't be the balance. On balance this route takes up no H2.", "net": {"reaction": "Rh(MeCp)(chd)(g) + 33/4 O2(g) → Rh(s) + C6H6(g) + 6 CO2(g) + 9/2 H2O(g)", "electronic energy, and free energy at 200, 300 and 400 °C with each gas at 1 bar, in eV": {"rev-vdW-DF2": [-34.84, -36.05, -36.34, -36.63], "r²SCAN+rVV10": [-34.45, -35.66, -35.95, -36.24], "optB88-vdW": [-34.94, -36.15, -36.44, -36.74], "RPBE": [-34.43, -35.64, -35.93, -36.23]}, "agreement": "The functionals agree on the sign at 300 °C, where they differ by up to 0.51 eV, or 1% of its mean size.", "by_other_methods": {"about": "Enthalpy at 298 K, partly from measurement. The gases and the solid's free atoms are in each method, in Gaussians, with rev-vdW-DF2's vibrations. The atoms condense by their elements' measured enthalpies of sublimation (CRC Handbook, 2000), and a compound forms from its elements in rev-vdW-DF2. It has no spin–orbit coupling, whose lowering of a heavy atom would put deposition further downhill. No rate or simulation uses it. Against the tabulated enthalpies of 12 reductions of gaseous halides and oxides by H₂, the mean absolute error was 0.46 eV (20% of the mean size) in ωB97M-V, 0.55 (23%) in ωB97M(2) and 0.35 (15%) in CCSD(T). So ωB97M-V missed our pass mark (0.5 eV and 15%). On the 26 reactions by which the slabs' methods were checked, the mean absolute error was 0.72 eV (21% of the mean size) in ωB97M-V, 0.85 (25%) in ωB97M(2) and 0.32 (9.4%) in CCSD(T). On the 3 that burn ligands, the mean absolute error was 1.68 eV (2.7% of the mean size) in ωB97M-V, 1.68 (2.7%) in ωB97M(2) and 0.32 (2.1%) in CCSD(T) (on the 1 that gave a value). No scored case had Rh or Ir.", "enthalpy_at_25_°C_eV": {"CCSD(T)": -36.78, "ωB97M-V": -36.63, "ωB97M(2)": -36.05}}}, "doses": [{"dose": "Rh(MeCp)(chd)", "sum": "Rh(MeCp)(chd)(g) → Rh(s) + C6H6(g) + CCHCHCC* + 7/2 H2(g) + C*", "steps": [{"step": "Rh(MeCp)(chd)(g) → Rh(MeCp)(chd)*", "rev-vdW-DF2": [-1.75, 0.0, 3.7, 3.7, 3.6], "r²SCAN+rVV10": [-2.19, 0.0, 3.7, 3.7, 3.6], "optB88-vdW": [-1.73, 0.0, 3.7, 3.7, 3.6], "RPBE": [0.17, 0.17, -2.4, -2.0, -1.7]}, {"step": "Rh(MeCp)(chd)* → Rh(cyclo[C(CH2)CHCHCHCH])(chd)* + H*", "rev-vdW-DF2": [-3.13, 0.34, 10.1, 10.6, 10.9], "r²SCAN+rVV10": [-3.48, 0.31, 10.4, 10.8, 11.1], "optB88-vdW": [-3.04, 0.42, 9.2, 9.8, 10.3], "RPBE": [-1.87, 0.43, 9.1, 9.8, 10.2], "bonds_at_the_saddle": "C–H 1.41 Å", "log10_prefactor": 13.6}, {"step": "Rh(cyclo[C(CH2)CHCHCHCH])(chd)* → Rh(chd)* + cyclo[C(CH2)CHCHCHCH]*", "rev-vdW-DF2": [-0.13, 0.19, 10.6, 10.9, 11.1], "r²SCAN+rVV10": [-0.15, 0.13, 11.1, 11.4, 11.5], "optB88-vdW": [-0.15, 0.21, 10.3, 10.7, 10.9], "RPBE": [-0.26, 0.21, 10.4, 10.7, 10.9], "bonds_at_the_saddle": "Rh–C 2.87 Å", "log10_prefactor": 12.5}, {"step": "Rh(chd)* → Rh(cyclo[CH2CHCHCHCHCH])* + H*", "rev-vdW-DF2": [-0.57, 0.77, 5.8, 7.1, 8.0], "r²SCAN+rVV10": [-0.71, 0.79, 5.7, 7.0, 7.9], "optB88-vdW": [-0.49, 0.83, 5.2, 6.6, 7.6], "RPBE": [-0.19, 0.74, 6.2, 7.4, 8.3], "bonds_at_the_saddle": "C–H 1.45 Å", "log10_prefactor": 13.9}, {"step": "Rh(cyclo[CH2CHCHCHCHCH])* → Rh* + cyclo[CH2CHCHCHCHCH]*", "rev-vdW-DF2": [-0.18, 0.28, 9.4, 10.0, 10.4], "r²SCAN+rVV10": [-0.13, 0.3, 9.2, 9.8, 10.2], "optB88-vdW": [-0.21, 0.25, 9.7, 10.2, 10.6], "RPBE": [-0.29, 0.24, 9.8, 10.3, 10.7], "bonds_at_the_saddle": "Rh–C 3.33 Å", "log10_prefactor": 12.4}, {"step": "cyclo[CH2CHCHCHCHCH]* → C6H6* + H*", "rev-vdW-DF2": [-0.82, 0.22, 10.7, 11.0, 11.2], "r²SCAN+rVV10": [-0.93, 0.18, 11.1, 11.3, 11.5], "optB88-vdW": [-0.77, 0.28, 10.1, 10.5, 10.8], "RPBE": [-0.71, 0.29, 10.0, 10.4, 10.7], "bonds_at_the_saddle": "C–H 1.22 Å", "log10_prefactor": 12.9}, {"step": "cyclo[C(CH2)CHCHCHCH]* → cyclo[C(CH)CHCHCHCH]* + H*", "rev-vdW-DF2": [0.28, 0.84, 5.6, 6.9, 7.8], "r²SCAN+rVV10": [0.23, 0.83, 5.7, 6.9, 7.8], "optB88-vdW": [0.39, 0.95, 4.4, 5.9, 7.0], "RPBE": [0.46, 1.0, 3.9, 5.4, 6.6], "bonds_at_the_saddle": "C–H 1.64 Å", "log10_prefactor": 14.3}, {"step": "C6H6* → C6H6(g)", "rev-vdW-DF2": [2.91, 2.91, -13.9, -8.6, -4.8], "r²SCAN+rVV10": [3.36, 3.36, -18.7, -12.5, -8.2], "optB88-vdW": [2.76, 2.76, -12.3, -7.2, -3.7], "RPBE": [1.21, 1.21, 4.2, 6.4, 7.9], "log10_prefactor": 17.0}, {"step": "cyclo[C(CH)CHCHCHCH]* → cyclo[C(C)CHCHCHCH]* + H*", "rev-vdW-DF2": [-0.06, 0.57, 8.4, 9.2, 9.9], "r²SCAN+rVV10": [-0.17, 0.51, 8.9, 9.7, 10.3], "optB88-vdW": [0.02, 0.64, 7.6, 8.6, 9.3], "RPBE": [0.0, 0.62, 7.8, 8.7, 9.4], "bonds_at_the_saddle": "C–H 1.56 Å", "log10_prefactor": 14.2}, {"step": "cyclo[C(C)CHCHCHCH]* → CHCHCHCHCC*", "rev-vdW-DF2": [0.12, 0.81, 4.8, 6.3, 7.3], "r²SCAN+rVV10": [0.04, 0.8, 4.9, 6.3, 7.4], "optB88-vdW": [0.1, 0.83, 4.6, 6.1, 7.1], "RPBE": [0.13, 0.82, 4.7, 6.2, 7.2], "bonds_at_the_saddle": "C–C 1.96 Å", "log10_prefactor": 13.4}, {"step": "CHCHCHCHCC* → CCHCHCHCC* + H*", "rev-vdW-DF2": [-0.1, 0.63, 8.2, 9.2, 9.8], "r²SCAN+rVV10": [-0.1, 0.61, 8.5, 9.4, 10.0], "optB88-vdW": [-0.06, 0.76, 6.9, 8.0, 8.9], "RPBE": [-0.23, 0.72, 7.3, 8.4, 9.2], "bonds_at_the_saddle": "C–H 1.54 Å", "log10_prefactor": 14.7}, {"step": "CCHCHCHCC* → CCCHCHCC* + H*", "rev-vdW-DF2": [-0.16, 0.51, 8.7, 9.4, 9.9], "r²SCAN+rVV10": [-0.34, 0.38, 10.0, 10.5, 10.9], "optB88-vdW": [-0.03, 0.66, 7.1, 8.1, 8.8], "RPBE": [0.14, 0.81, 5.5, 6.7, 7.6], "bonds_at_the_saddle": "C–H 1.55 Å", "log10_prefactor": 13.9}, {"step": "CCCHCHCC* → CCHCHCC* + C*", "rev-vdW-DF2": [-0.12, 1.32, 0.1, 2.5, 4.2], "r²SCAN+rVV10": [-0.11, 1.41, -0.8, 1.7, 3.5], "optB88-vdW": [-0.09, 1.33, 0.0, 2.4, 4.1], "RPBE": [-0.21, 1.23, 1.1, 3.3, 4.9], "bonds_at_the_saddle": "C–C 1.92 Å", "log10_prefactor": 14.1}, {"step": "2 H* → H2*, with no saddle by assumption", "times": "7/2", "note": "Many starts of H2* fell apart as they relaxed on the learned potential PET-MAD, so the simulation lets it split and rejoin with no saddle, beside any path that has one. DFT didn't test that.", "reaction_energy_eV": {"rev-vdW-DF2": 0.99, "r²SCAN+rVV10": 1.2, "optB88-vdW": 0.89, "RPBE": 0.8}}, {"step": "H2* → H2(g)", "times": "7/2", "rev-vdW-DF2": [0.05, 0.05, 11.3, 11.2, 11.2], "r²SCAN+rVV10": [0.08, 0.08, 11.0, 11.0, 11.0], "optB88-vdW": [0.07, 0.07, 11.1, 11.1, 11.1], "RPBE": [-0.05, 0.0, 12.4, 12.1, 11.9], "log10_prefactor": 11.7}, {"step": "Rh* → Rh(s)", "reaction_energy_eV": {"rev-vdW-DF2": -0.83, "r²SCAN+rVV10": -0.84, "optB88-vdW": -0.76, "RPBE": -0.67}}]}, {"dose": "O2", "sum": "CCHCHCC* + 33/4 O2(g) + C* → 6 CO2(g) + H2O(g) + 7/2 O*", "steps": [{"step": "CCHCHCC* → CCHCHC* + C*", "rev-vdW-DF2": [-1.08, 0.86, 3.5, 5.0, 6.1], "r²SCAN+rVV10": [-1.31, 0.79, 4.2, 5.6, 6.6], "optB88-vdW": [-0.9, 0.99, 2.1, 3.8, 5.1], "RPBE": [-0.89, 0.99, 2.1, 3.9, 5.1], "bonds_at_the_saddle": "C–C 1.81 Å", "log10_prefactor": 12.5}, {"step": "CCHCHC* → CHCHC* + C*", "rev-vdW-DF2": [0.09, 1.32, -0.6, 1.8, 3.5], "r²SCAN+rVV10": [-0.02, 1.3, -0.4, 1.9, 3.6], "optB88-vdW": [0.11, 1.35, -0.9, 1.6, 3.3], "RPBE": [0.13, 1.38, -1.2, 1.3, 3.0], "bonds_at_the_saddle": "C–C 1.78 Å", "log10_prefactor": 13.4}, {"step": "CHCHC* → C2H2* + C*", "rev-vdW-DF2": [-1.18, 0.28, 10.6, 11.0, 11.3], "r²SCAN+rVV10": [-1.29, 0.26, 10.9, 11.2, 11.5], "optB88-vdW": [-1.09, 0.41, 9.1, 9.8, 10.3], "RPBE": [-1.07, 0.4, 9.3, 10.0, 10.4], "bonds_at_the_saddle": "C–C 1.74 Å", "log10_prefactor": 13.5}, {"step": "O2(g) → O2*", "times": "33/4", "rev-vdW-DF2": [-1.94, 0.0, 5.2, 5.1, 5.1], "r²SCAN+rVV10": [-1.91, 0.0, 5.2, 5.1, 5.1], "optB88-vdW": [-1.97, 0.0, 5.2, 5.1, 5.1], "RPBE": [-1.27, 0.0, 5.2, 5.1, 5.1]}, {"step": "C2H2* → CHC* + H*", "rev-vdW-DF2": [0.09, 0.79, 6.3, 7.5, 8.4], "r²SCAN+rVV10": [-0.01, 0.75, 6.7, 7.9, 8.7], "optB88-vdW": [0.17, 0.86, 5.4, 6.9, 7.9], "RPBE": [0.16, 0.84, 5.7, 7.1, 8.1], "bonds_at_the_saddle": "C–H 1.54 Å", "log10_prefactor": 14.5}, {"step": "O2* → 2 O*, with no saddle by assumption", "times": "33/4", "note": "Many starts of O2* fell apart as they relaxed on the learned potential PET-MAD, so the simulation lets it split and rejoin with no saddle, beside any path that has one. DFT didn't test that.", "reaction_energy_eV": {"rev-vdW-DF2": -2.43, "r²SCAN+rVV10": -2.73, "optB88-vdW": -2.43, "RPBE": -2.09}}, {"step": "CHC* + O* → C2* + OH*", "rev-vdW-DF2": [0.81, 1.2, 0.8, 2.8, 4.2], "r²SCAN+rVV10": [0.76, 1.28, -0.1, 2.1, 3.6], "optB88-vdW": [0.76, 1.23, 0.5, 2.5, 4.0], "RPBE": [0.73, 1.21, 0.7, 2.7, 4.2], "bonds_at_the_saddle": "C–H 1.35 Å, H–O 1.28 Å", "log10_prefactor": 13.4}, {"step": "C2* + O* → CCO*", "rev-vdW-DF2": [-1.03, 1.5, -3.6, -0.9, 1.0], "r²SCAN+rVV10": [-0.8, 1.73, -6.1, -2.9, -0.7], "optB88-vdW": [-1.02, 1.52, -3.9, -1.1, 0.8], "RPBE": [-1.4, 1.43, -2.9, -0.3, 1.6], "bonds_at_the_saddle": "C–O 1.90 Å", "log10_prefactor": 12.3}, {"step": "CCO* → CO* + C*", "rev-vdW-DF2": [-1.09, 0.42, 8.6, 9.3, 9.8], "r²SCAN+rVV10": [-1.26, 0.38, 9.1, 9.7, 10.1], "optB88-vdW": [-1.02, 0.51, 7.6, 8.5, 9.1], "RPBE": [-0.99, 0.48, 8.0, 8.8, 9.4], "bonds_at_the_saddle": "C–C 1.69 Å", "log10_prefactor": 13.0}, {"step": "2 OH* → H2O* + O*", "rev-vdW-DF2": [0.34, 0.34, 9.6, 10.1, 10.4], "r²SCAN+rVV10": [0.41, 0.41, 8.8, 9.4, 9.9], "optB88-vdW": [0.37, 0.37, 9.5, 10.0, 10.3], "RPBE": [0.29, 0.29, 9.6, 10.1, 10.4], "bonds_at_the_saddle": "O–H 1.03 Å, H–O 1.56 Å", "log10_prefactor": 13.1}, {"step": "H2O* → H2O(g)", "rev-vdW-DF2": [0.52, 0.52, 9.7, 10.5, 11.0], "r²SCAN+rVV10": [0.65, 0.65, 8.3, 9.3, 10.0], "optB88-vdW": [0.53, 0.53, 9.6, 10.4, 10.9], "RPBE": [0.12, 0.12, 13.0, 13.1, 13.1], "log10_prefactor": 15.0}, {"step": "C* + O* → CO*", "times": "5", "rev-vdW-DF2": [-0.24, 1.76, -6.1, -2.8, -0.5], "r²SCAN+rVV10": [-0.05, 1.95, -8.1, -4.5, -2.0], "optB88-vdW": [-0.37, 1.76, -6.1, -2.8, -0.5], "RPBE": [-0.64, 1.67, -5.1, -2.0, 0.2], "bonds_at_the_saddle": "C–O 1.87 Å", "log10_prefactor": 12.6}, {"step": "CO* + O* → CO2*", "times": "6", "rev-vdW-DF2": [0.68, 0.94, 2.1, 3.9, 5.1], "r²SCAN+rVV10": [0.67, 1.07, 0.8, 2.8, 4.1], "optB88-vdW": [0.71, 0.95, 2.0, 3.8, 5.0], "RPBE": [0.76, 0.96, 2.0, 3.7, 5.0], "bonds_at_the_saddle": "O–C 1.75 Å", "log10_prefactor": 12.1}, {"step": "CO2* → CO2(g)", "times": "6", "rev-vdW-DF2": [0.43, 0.43, 11.8, 12.6, 13.1], "r²SCAN+rVV10": [0.75, 0.75, 8.4, 9.8, 10.7], "optB88-vdW": [0.4, 0.4, 12.2, 12.9, 13.1], "RPBE": [-0.47, 0.0, 13.0, 13.1, 13.1], "log10_prefactor": 16.4}, {"step": "H* + O* → OH*", "rev-vdW-DF2": [-0.03, 0.83, 4.2, 5.7, 6.7], "r²SCAN+rVV10": [0.03, 0.97, 2.7, 4.4, 5.6], "optB88-vdW": [-0.06, 0.85, 3.9, 5.5, 6.5], "RPBE": [-0.17, 0.78, 4.7, 6.1, 7.1], "bonds_at_the_saddle": "O–H 1.44 Å", "log10_prefactor": 13.0}]}, {"dose": "H2", "sum": "7/2 H2(g) + 7/2 O* → 7/2 H2O(g)", "steps": [{"step": "H2(g) → H2*", "times": "7/2", "rev-vdW-DF2": [-0.05, 0.0, 5.8, 5.7, 5.7], "r²SCAN+rVV10": [-0.08, 0.0, 5.8, 5.7, 5.7], "optB88-vdW": [-0.07, 0.0, 5.8, 5.7, 5.7], "RPBE": [0.05, 0.05, 5.8, 5.7, 5.7]}, {"step": "H2* → 2 H*, with no saddle by assumption", "times": "7/2", "note": "Many starts of H2* fell apart as they relaxed on the learned potential PET-MAD, so the simulation lets it split and rejoin with no saddle, beside any path that has one. DFT didn't test that.", "reaction_energy_eV": {"rev-vdW-DF2": -0.99, "r²SCAN+rVV10": -1.2, "optB88-vdW": -0.89, "RPBE": -0.8}}, {"step": "H* + O* → OH*", "times": "7", "values": "as above"}, {"step": "2 OH* → H2O* + O*", "times": "7/2", "values": "as above"}, {"step": "H2O* → H2O(g)", "times": "7/2", "values": "as above"}]}]}, "competing_reactions": {"fastest_steps_of_each_reactant_and_ligand": {"Rh(MeCp)(chd)*": [{"step": "Rh(MeCp)(chd)* + O* → Rh(cyclo[CH2CHCHCHCHCH])(MeCp)* + OH*", "rev-vdW-DF2": [-3.08, 0.0, 13.0, 13.1, 13.1], "r²SCAN+rVV10": [-3.39, 0.0, 13.0, 13.1, 13.1], "optB88-vdW": [-3.02, 0.0, 13.0, 13.1, 13.1], "RPBE": [-1.93, 0.11, 12.9, 12.8, 12.7], "bonds_at_the_saddle": "C–H 1.33 Å, H–O 1.25 Å", "log10_prefactor": 13.1}, {"step": "Rh(MeCp)(chd)* + H* → Rh(chd)* + MeCpH*", "note": "Its top isn't a converged saddle, but is held where a learned potential's was.", "rev-vdW-DF2": [-2.19, 0.21, 10.7, 11.0, 11.3], "r²SCAN+rVV10": [-2.38, 0.22, 10.5, 10.9, 11.2], "optB88-vdW": [-2.2, 0.23, 10.4, 10.8, 11.1], "RPBE": [-1.29, 0.27, 10.0, 10.5, 10.8], "log10_prefactor": 12.8}, {"step": "Rh(MeCp)(chd)* → Rh(cyclo[C(CH2)CHCHCHCH])(chd)* + H*", "values": "as above"}, {"step": "Rh(MeCp)(chd)* → Rh(MeCp)(chd)(g)", "rev-vdW-DF2": [1.75, 1.75, -1.3, 1.9, 4.2], "r²SCAN+rVV10": [2.19, 2.19, -6.0, -2.0, 0.8], "optB88-vdW": [1.73, 1.73, -1.1, 2.1, 4.3], "RPBE": [-0.17, 0.0, 13.0, 13.1, 13.1], "log10_prefactor": 17.3}], "O2*": [{"step": "O2* → 2 O*", "rev-vdW-DF2": [-2.43, 0.05, 12.0, 12.1, 12.1], "r²SCAN+rVV10": [-2.73, 0.03, 12.1, 12.2, 12.2], "optB88-vdW": [-2.43, 0.04, 12.0, 12.1, 12.1], "RPBE": [-2.09, 0.08, 11.7, 11.8, 11.9], "bonds_at_the_saddle": "O–O 1.38 Å", "log10_prefactor": 12.5}, {"step": "O2* → O2(g)", "rev-vdW-DF2": [1.94, 1.94, -3.6, -0.2, 2.2], "r²SCAN+rVV10": [1.91, 1.91, -3.3, 0.1, 2.5], "optB88-vdW": [1.97, 1.97, -4.0, -0.4, 2.0], "RPBE": [1.27, 1.27, 3.4, 5.7, 7.2], "log10_prefactor": 16.9}], "H2*": [{"step": "H2* → 2 H*", "note": "Its lowest proposed path had no saddle. Any further barrier is the height of a pose on that path over the lowest one.", "rev-vdW-DF2": [-0.99, 0.01, 12.6, 12.7, 12.8], "r²SCAN+rVV10": [-1.2, 0.03, 12.4, 12.5, 12.6], "optB88-vdW": [-0.89, 0.01, 12.6, 12.7, 12.8], "RPBE": [-0.8, 0.0, 13.0, 13.1, 13.1], "log10_prefactor": 12.8}, {"step": "H2* → H2(g)", "values": "as above"}], "(MeCp)*": [{"step": "(MeCp)* → cyclo[C(CH2)CHCHCHCH]* + H*", "rev-vdW-DF2": [-0.33, 0.34, 10.0, 10.4, 10.7], "r²SCAN+rVV10": [-0.43, 0.3, 10.4, 10.8, 11.0], "optB88-vdW": [-0.29, 0.41, 9.2, 9.8, 10.2], "RPBE": [-0.19, 0.46, 8.7, 9.4, 9.8], "bonds_at_the_saddle": "C–H 1.42 Å", "log10_prefactor": 13.4}, {"step": "(MeCp)* + O* → cyclo[C(CH2)CHCHCHCH]* + OH*", "rev-vdW-DF2": [-0.36, 0.75, 5.2, 6.4, 7.2], "r²SCAN+rVV10": [-0.4, 0.8, 4.7, 5.9, 6.8], "optB88-vdW": [-0.36, 0.82, 4.5, 5.8, 6.7], "RPBE": [-0.36, 0.84, 4.2, 5.5, 6.5], "bonds_at_the_saddle": "C–H 1.44 Å, H–O 1.43 Å", "log10_prefactor": 13.0}], "chd*": [{"step": "chd* → cyclo[CH2CHCHCHCHCH]* + H*", "rev-vdW-DF2": [-0.64, 0.18, 12.1, 12.3, 12.4], "r²SCAN+rVV10": [-0.72, 0.16, 12.3, 12.5, 12.6], "optB88-vdW": [-0.59, 0.25, 11.3, 11.6, 11.9], "RPBE": [-0.49, 0.29, 10.9, 11.3, 11.6], "bonds_at_the_saddle": "C–H 1.44 Å", "log10_prefactor": 13.9}, {"step": "chd* → chd(g)", "rev-vdW-DF2": [2.68, 2.68, -10.4, -5.4, -2.0], "r²SCAN+rVV10": [3.12, 3.12, -15.1, -9.3, -5.3], "optB88-vdW": [2.59, 2.59, -9.4, -4.6, -1.3], "RPBE": [1.02, 1.02, 7.3, 9.2, 10.5], "log10_prefactor": 18.1}]}, "the_precursor_alone": {"about": "One dose and purge of the precursor on the clean face at 400 °C, in rev-vdW-DF2's simulation.", "gases_given_off_less_taken_up_per_nm2": {"H2(g)": 8.6, "Rh(MeCp)(chd)(g)": -1.8, "C6H6(g)": 1.3, "cyclo[C(CH2)CHCHCHCH](g)": 0.0056}, "left_on_each_nm2": {"C*": 8.9, "CCHCHCC*": 0.71, "CCHCHC*": 0.19, "CCCHCHCC*": 0.07}, "one_of_its_routes": "Rh(MeCp)(chd)(g) → Rh(s) + C6H6(g) + CCHCHCC* + 7/2 H2(g) + C*", "steps": [{"step": "Rh(MeCp)(chd)(g) → Rh(MeCp)(chd)*", "values": "as above"}, {"step": "Rh(MeCp)(chd)* → Rh(cyclo[C(CH2)CHCHCHCH])(chd)* + H*", "values": "as above"}, {"step": "Rh(cyclo[C(CH2)CHCHCHCH])(chd)* → Rh(chd)* + cyclo[C(CH2)CHCHCHCH]*", "values": "as above"}, {"step": "Rh(chd)* → Rh(cyclo[CH2CHCHCHCHCH])* + H*", "values": "as above"}, {"step": "Rh(cyclo[CH2CHCHCHCHCH])* → Rh* + cyclo[CH2CHCHCHCHCH]*", "values": "as above"}, {"step": "cyclo[CH2CHCHCHCHCH]* → C6H6* + H*", "values": "as above"}, {"step": "cyclo[C(CH2)CHCHCHCH]* → cyclo[C(CH)CHCHCHCH]* + H*", "values": "as above"}, {"step": "C6H6* → C6H6(g)", "values": "as above"}, {"step": "cyclo[C(CH)CHCHCHCH]* → cyclo[C(C)CHCHCHCH]* + H*", "values": "as above"}, {"step": "cyclo[C(C)CHCHCHCH]* → CHCHCHCHCC*", "values": "as above"}, {"step": "CHCHCHCHCC* → CCHCHCHCC* + H*", "values": "as above"}, {"step": "CCHCHCHCC* → CCCHCHCC* + H*", "values": "as above"}, {"step": "CCCHCHCC* → CCHCHCC* + C*", "values": "as above"}, {"step": "2 H* → H2*, with no saddle by assumption", "times": "7/2", "values": "as above"}, {"step": "H2* → H2(g)", "times": "7/2", "values": "as above"}, {"step": "Rh* → Rh(s)", "values": "as above"}]}, "by_thermodynamics": {"about": "Each reactant's most favourable overall reaction by itself or with the film, whatever its rate, among the calculated solids and this network's gases, by rev-vdW-DF2's free energy at 300 °C.", "Rh(MeCp)(chd)": {"reaction": "Rh(MeCp)(chd)(g) → Rh(s) + 33/4 C(s) + 15/4 CH4(g)", "electronic energy, and free energy at 200, 300 and 400 °C with each gas at 1 bar, in eV": {"rev-vdW-DF2": [-4.95, -6.7, -7.03, -7.34], "r²SCAN+rVV10": [-5.11, -6.86, -7.19, -7.49], "optB88-vdW": [-5.15, -6.9, -7.22, -7.53], "RPBE": [-4.02, -5.77, -6.1, -6.41]}, "agreement": "The functionals agree on the sign at 300 °C, where they differ by up to 1.12 eV, or 16% of its mean size."}, "O2": {"reaction": "Rh(s) + O2(g) → RhO2(s)", "electronic energy, and free energy at 200, 300 and 400 °C with each gas at 1 bar, in eV": {"rev-vdW-DF2": [-2.83, -1.84, -1.65, -1.45], "r²SCAN+rVV10": [-3.03, -2.04, -1.85, -1.66], "optB88-vdW": [-3.05, -2.07, -1.87, -1.68], "RPBE": [-1.83, -0.85, -0.65, -0.46]}, "agreement": "The functionals agree on the sign at 300 °C, where they differ by up to 1.22 eV, or 81% of its mean size."}, "H2": "none"}, "decomposition_in_the_gas": {"method": "Single points in Gaussian bases in our DFT code, on PBE0-D3(BJ) structures, for the single steps that a search with the learned potential OrbMol-v2 found likeliest. Saddles have transition-state theory's rates, and bonds that break without one a ceiling, from rejoining at every collision. The rates are for 10 Pa of the vapour in 100 Pa of N2, and are forward ones alone, so less is lost where the products rejoin. Surfaces, chains and routes of several steps aren't counted, and can be far faster. Against 5 measured rates of silanes' and aluminium alkyls' eliminations at high pressure, the rates were off by a mean factor of 18.1 in ωB97M-V, 19.8 in PBE0-D3(BJ) and 86.0 in r²SCAN-D4. As free-energy barriers, in ωB97M-V, 8 differences between them of over 0.2 eV (0.68 on average) were 29% off, and 100% had the right sign. So ωB97M-V missed our pass mark (tenfold, with differences under 50% off and 85% right in sign). No transition metal's rate was checked, nor the slowing at low pressure. These rates aren't in the simulation.", "Rh(MeCp)(chd)": {"fastest_at_400_°C": "Rh(MeCp)(chd) → Rh(MeCp) + chd", "doubts": ["A cyclic diene can pass its hydrogens to the metal and on to another ligand, or lose them as H2, in several steps, which the total lacks.", "Some of these results are doubtful; see the notes after them."], "log10 of a ceiling on the calculated channels' forward rate per second at 200, 300 and 400 °C": {"ωB97M-V": [-13.5, -7.5, -3.3], "PBE0-D3(BJ)": [-15.7, -9.3, -4.8], "r²SCAN-D4": [-18.0, -11.2, -6.4], "ωB97M(2)": [-20.7, -13.4, -8.3], "CCSD(T)": [-19.2, -12.2, -7.3]}, "notes_on_the_results": {"doubts": ["The fastest channel, Rh(MeCp)(chd) → Rh(MeCp) + chd, needs a change of spin, so its real rate may be lower by many powers of ten.", "ωB97M-V's energy of Rh(MeCp)(chd) → Rh(MeCp) + chd is 52 kJ/mol below CCSD(T)'s 373 (both electronic), so the main value is unsure."]}}, "O2": {"fastest_at_400_°C": "O2 → 2 O", "log10 of a ceiling on the calculated channels' forward rate per second at 200, 300 and 400 °C": {"ωB97M-V": [-48.3, -38.7, -32.0], "PBE0-D3(BJ)": [-49.1, -39.4, -32.5], "r²SCAN-D4": [-51.4, -41.2, -34.1], "ωB97M(2)": [-47.9, -38.4, -31.7], "CCSD(T)": [-45.8, -36.6, -30.2]}}, "H2": {"fastest_at_400_°C": "H2 → 2 H", "log10 of a ceiling on the calculated channels' forward rate per second at 200, 300 and 400 °C": {"ωB97M-V": [-39.8, -31.6, -25.8], "PBE0-D3(BJ)": [-38.0, -30.1, -24.5], "r²SCAN-D4": [-39.4, -31.3, -25.6], "ωB97M(2)": [-39.8, -31.6, -25.8], "CCSD(T)": [-40.2, -31.9, -26.1]}}}}, "simulated_growth": {"about": "Simulated every 25 °C. Growth is the metal's atoms a nm² in the last cycle, and counts from 0.15. It's unlimited, as in chemical vapour deposition, if it's over 30 or if a dose of the precursor by itself still deposits over a quarter as much after 200 to 1,900 s of it, on the shared steps, which lack any traps or routes that this cycle's add. That deposit may then still be changing, by tenfold or more. What one reactant deposits otherwise is named at about that share, and etching is a net loss of the metal. Such rates assume an endless supply of gas. Self-limited growth needn't be saturated, since the cycle may clear the residues that stop a reactant by itself. A window is where growth is self-limited, the metal's share of the deposit is within 9 at.% of the film's, the precursor doesn't go on depositing with its residues, and no foreign solid is named. One is named only if it's favoured at the end of every dose (in unlimited growth, of the precursor's), among the elements and the incomplete set of compounds, nearly all binary, that were calculated. The face also has to hold over one atom a nm² of each of its foreign elements, even if only in whole ligands, so a solid may be favoured within a window too. Of several, the one that gains most for each of its atoms is named, though another may be more stable. Where the cycles swing, and no solid passes that test in all of them, one that passes it in over half of them is named. All four functionals put every checked deposition from a halide, a carbonyl or RuO4 too far uphill, by about half of its enthalpy's mean size, so a lack of growth, or etching, may be false even where they agree.", "doubt": "The precursor's carbon has no sink in the model's main runs, so any that stays shuts the face, and limits the growth by assumption. A lack of deposition by the precursor alone, or a window's upper end, is therefore no sign that it's stable. In the other limit, if its carbon can also become graphite with no barrier, which may be too easy, the precursor alone first goes on depositing at 275 °C in rev-vdW-DF2. Only bare C atoms and chains become graphite, so any other fragments can jam the face, and delay that by over 100 K. RhO2 leaves as fast as its vapour pressure in the model allows at 350 to 425 °C in RPBE. That rate is an upper bound, and the pressure can be several powers of ten off, so any etching, onset or end of growth there is unsure. At 200 °C in optB88-vdW the cycles don't settle, but swing, and their mean is given. Such swings need the model's uniform layer, and may not be real. Up to 400 °C the film is etched as RhO2 in only some functionals (375 to 400 °C in RPBE), so that may be their error. At 375 °C that gas's vapour pressure is about 1e-17 Pa in rev-vdW-DF2, 1e-23 Pa in r²SCAN+rVV10, 1e-18 Pa in optB88-vdW and 1e-5 Pa in RPBE. Near or below the simulated amounts of O*, DFT's layers rebuild the face or react, so their saturation is unsure, and a real face may go on reacting.", "rev-vdW-DF2": {"outcomes": {"50 to 125 °C": "no growth of Rh", "150 to 650 °C": "self-limited growth"}, "°C": [100, 150, 200, 250, 300, 350, 400], "Rh in a cycle": [0.078, 0.6, 2.5, 2.8, 2.7, 2.2, 1.8], "Rh from the precursor alone, with no sink for its carbon": [0, 0, 0, 0, 0, 0, 0], "Rh from the precursor alone, if its residues can form solids, and its carbon graphite, with no barrier": [0, 0.0087, 0, 0, 4.0, 12, 140], "C left in broken ligands by its first dose": [17, 17, 17, 17, 16, 14, 14], "at_125_°C_where_the_cycles_give_no_growth": {"left_on_each_nm2": {"CCHCHCC*": 2.7, "CCCHCHCC*": 0.95, "CCHCHC*": 0.29, "H*": 0.058}, "most_limiting_step": "None was confirmed. Making Rh(MeCp)(chd)* → Rh(cyclo[C(CH2)CHCHCHCH])(chd)* + H* ten times faster both ways raises the growth a few cycles later from 0.084 to 0.16, the most of 23 tried that pile up no residue, but that gain fades. Over the last 20 of 200 more cycles the mean growth is 0.058 with that haste, and 0.041 without. No other step was followed so long."}}, "r²SCAN+rVV10": {"outcomes": {"50 °C": "no growth of Rh", "75 to 150 °C": "self-limited growth", "175 to 200 °C": "no growth of Rh", "225 to 650 °C": "self-limited growth"}, "°C": [100, 150, 200, 250, 300, 350, 400], "Rh in a cycle": [0.34, 0.32, 0.011, 3.2, 2.9, 2.9, 2.7], "Rh from the precursor alone, with no sink for its carbon": [0, 0, 0, 0, 0, 0, 0], "Rh from the precursor alone, if its residues can form solids, and its carbon graphite, with no barrier": [0, 0, 0.015, 0, 1.3, 4.9, 28], "still_changing_in_the_last_cycle": "150 to 175 °C", "earlier_cycles_that_did_grow_where_the_last_doesn't,_if_ten_or_more": {"175 °C": 35}, "C left in broken ligands by its first dose": [18, 19, 19, 19, 17, 17, 16], "at_50_°C_where_the_cycles_give_no_growth": {"left_on_each_nm2": {"H*": 14, "CCHCHC*": 3.3, "CHCHCCHCH*": 0.81, "CCCHCHCC*": 0.13}}}, "optB88-vdW": {"outcomes": {"50 to 75 °C": "no growth of Rh", "100 °C": "self-limited growth", "125 °C": "no growth of Rh, with solid C favoured", "150 °C": "no growth of Rh", "175 to 650 °C": "self-limited growth"}, "°C": [100, 150, 200, 250, 300, 350, 400], "Rh in a cycle": [0.19, 0, 1.9, 2.9, 2.8, 2.7, 2.5], "Rh from the precursor alone, with no sink for its carbon": [0, 0, 0, 0, 0, 0, 0], "Rh from the precursor alone, if its residues can form solids, and its carbon graphite, with no barrier": [0, 0.013, 0, 0.0078, 4.5, 9.1, 110], "still_changing_in_the_last_cycle": "125 °C", "earlier_cycles_that_did_grow_where_the_last_doesn't,_if_ten_or_more": {"125 °C": 83, "150 °C": 10}, "where_the_layer_swings_from_cycle_to_cycle_so_that_the_last_ones'_mean_is_given": "200 °C", "C left in broken ligands by its first dose": [17, 18, 18, 17, 17, 17, 16], "at_75_°C_where_the_cycles_give_no_growth": {"left_on_each_nm2": {"CCCHCHCC*": 1.4, "CHCHCCHCH*": 1.0, "H*": 1.0, "CCHCHC*": 0.6}}}, "RPBE": {"outcomes": {"50 to 350 °C": "no growth of Rh", "375 to 650 °C": "etching"}, "°C": [100, 150, 200, 250, 300, 350, 400], "Rh in a cycle": [0, 0, 0, 0, 0, -0.064, -2.2], "Rh from the precursor alone, with no sink for its carbon": [0, 0, 0, 0, 0, 0, 0], "Rh from the precursor alone, if its residues can form solids, and its carbon graphite, with no barrier": [0, 0, 0, 0, 0, 0, 0], "C left in broken ligands by its first dose": [0, 0, 0, 0, 0, 0.0065, 0.012], "at_350_°C_where_the_cycles_give_no_growth": {"left_on_each_nm2": {}}}, "rev-vdW-DF2, if every adsorbate crowds every other": {"50 °C": "self-limited growth", "75 to 100 °C": "no growth of Rh", "125 to 175 °C": "no growth of Rh, with solid C favoured", "200 °C": "self-limited growth, with solid C favoured", "225 to 650 °C": "self-limited growth"}}, "one_simulated_cycle": {"about": "Cycle 3 of rev-vdW-DF2's simulation at 275 °C, on each nm². Only the largest amounts are given.", "doses": [{"dose": "Rh(MeCp)(chd)", "gases_given_off_less_taken_up": {"H2(g)": 9.7, "Rh(MeCp)(chd)(g)": -2.8, "C6H6(g)": 2.8}, "left_after_its_purge": {"C*": 4.0, "CCHCHCC*": 1.4, "CCHCHC*": 1.3}}, {"dose": "O2", "gases_given_off_less_taken_up": {"O2(g)": -23, "CO2(g)": 17, "H2O(g)": 2.8}, "left_after_its_purge": {"O*": 10}}, {"dose": "H2", "gases_given_off_less_taken_up": {"H2(g)": -10, "H2O(g)": 10}, "left_after_its_purge": {}}]}, "simulated_window_up_to_400_°C": {"rev-vdW-DF2": "150 to 400 °C", "r²SCAN+rVV10": "75 to 150 and 225 to 400 °C", "optB88-vdW": "100 and 175 to 400 °C", "RPBE": "none", "agreement": "The functionals disagree on whether there is one.", "rev-vdW-DF2, if every adsorbate crowds every other": "50 and 225 to 400 °C", "what the precursor's own deposition leaves of each window if its carbon can also become graphite with no barrier": {"rev-vdW-DF2": "150 to 275 °C", "r²SCAN+rVV10": "75 to 150 and 225 to 275 °C", "optB88-vdW": "100 and 175 to 250 °C"}, "caveat": "Within rev-vdW-DF2's window, a long dose of the precursor by itself favours solid C. It might go on decomposing on that solid, which the model can't show, so a real window may end far lower.", "solids_within_a_cycle": "At 275 °C rev-vdW-DF2 favours solid C after Rh(MeCp)(chd), by 0.66 eV an atom; and RhO2 after O2, by 0.46 eV an atom. The model keeps such atoms on top, for another dose to remove, so a real film may be less pure, or that solid."}}